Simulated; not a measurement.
{"formula": "C10H10CuN4O6", "space_group": "P2_1/c", "property": "electric field gradients and quadrupole couplings", "method": {"name": "r²SCAN+rVV10", "program": "dft", "known_error": "In our tests on 74 crystals, none a known magnet or with a U, 83 quadrupole couplings lay typically 10% from the measured ones, but small ones can be far off, and in four salts with nearly degenerate d orbitals Fe's Mössbauer splittings were mostly 1.6 to 3 times too large."}, "notes": ["The gradients are for atoms at rest. Vzz is the tensor's principal value of largest size. A coupling is the size of eQVzz/h, for the isotope's tabulated quadrupole moment Q (Stone, IAEA, INDC(NDS)-0833, 2021). A site's number counts its element's sites in the structure's order.", "The gradients are those of the magnetic state, whose order, uneven filling of the orbitals or slight distortion can give a site a gradient or an asymmetry that the structure's symmetry forbids. Where it makes a site's atoms differ, the largest is given. An NQR line leaves out the hyperfine field of that order, which would split it.", "Our tests had no ²H, and no ¹⁴N in a molecule. Where water or a CH₃, NH₃ or NH₄ group turns, a measured coupling is an average, and can be far smaller.", "The remaining notes are on the crystal's structure and ground state.", "r²SCAN binds monovalent Cu in oxides too weakly against divalent Cu and the metal, by about 0.1 eV for each Cu atom in our test against measurement. So it makes Cu₂O unstable against CuO and Cu, though the real one is stable.", "Without a U, the gap in r²SCAN+rVV10 of a compound with moments on an open d shell can be several times too narrow.", "r²SCAN+rVV10 can choose the wrong magnetic order, or give one to a crystal that really has none."], "caution": "Some of these results are doubtful; see the notes after them.", "values": {"sites": {"Cu": {"Vzz_1e21_V_per_m2": -13.8, "asymmetry": 0.18, "Vzz_axis": "at 90° to its shortest bond (to N)", "isotope": "63Cu", "quadrupole_coupling_size_MHz": 73.3, "highest_NQR_line_MHz": 36.8}, "C1": {"Vzz_1e21_V_per_m2": 2.63, "asymmetry": 0.8}, "C2": {"Vzz_1e21_V_per_m2": 4.15, "asymmetry": 0.16}, "C3": {"Vzz_1e21_V_per_m2": 3.32, "asymmetry": 0.3}, "C4": {"Vzz_1e21_V_per_m2": 3.91, "asymmetry": 0.05}, "C5": {"Vzz_1e21_V_per_m2": 3.66, "asymmetry": 0.7}, "O1": {"Vzz_1e21_V_per_m2": 9.91, "asymmetry": 0.73, "isotope": "17O", "quadrupole_coupling_size_MHz": 6.13, "highest_NQR_line_MHz": 1.7}, "O2": {"Vzz_1e21_V_per_m2": -13.7, "asymmetry": 0.31, "isotope": "17O", "quadrupole_coupling_size_MHz": 8.49, "highest_NQR_line_MHz": 2.5}, "O3": {"Vzz_1e21_V_per_m2": -12.8, "asymmetry": 0.9, "isotope": "17O", "quadrupole_coupling_size_MHz": 7.93, "highest_NQR_line_MHz": 2.13}, "N1": {"Vzz_1e21_V_per_m2": -7.51, "asymmetry": 0.16, "isotope": "14N", "quadrupole_coupling_size_MHz": 3.71, "highest_NQR_line_MHz": 2.93}, "N2": {"Vzz_1e21_V_per_m2": -11.4, "asymmetry": 0.02, "isotope": "14N", "quadrupole_coupling_size_MHz": 5.62, "highest_NQR_line_MHz": 4.25}, "H1": {"Vzz_1e21_V_per_m2": 2.74, "asymmetry": 0.04, "isotope": "2H", "quadrupole_coupling_size_MHz": 0.189, "highest_NQR_line_MHz": 0.144}, "H2": {"Vzz_1e21_V_per_m2": 2.89, "asymmetry": 0.04, "isotope": "2H", "quadrupole_coupling_size_MHz": 0.199, "highest_NQR_line_MHz": 0.152}, "H3": {"Vzz_1e21_V_per_m2": 3.72, "asymmetry": 0.1, "isotope": "2H", "quadrupole_coupling_size_MHz": 0.257, "highest_NQR_line_MHz": 0.199}, "H4": {"Vzz_1e21_V_per_m2": 2.64, "asymmetry": 0.06, "isotope": "2H", "quadrupole_coupling_size_MHz": 0.182, "highest_NQR_line_MHz": 0.139}, "H5": {"Vzz_1e21_V_per_m2": 3.58, "asymmetry": 0.11, "isotope": "2H", "quadrupole_coupling_size_MHz": 0.248, "highest_NQR_line_MHz": 0.192}}}, "structure": {"cell": {"a": 5.311, "b": 11.454, "c": 9.471, "beta": 103.28}, "sites": [["Cu", "2a", 0, 0, 0], ["C", "4e", 0.0004, 0.2301, 0.0903], ["C", "4e", 0.0556, 0.1515, 0.6074], ["C", "4e", 0.1831, 0.6665, 0.3364], ["C", "4e", 0.2237, 0.1063, 0.5302], ["C", "4e", 0.3253, 0.1817, 0.4424], ["O", "4e", 0.2082, 0.5573, 0.3647], ["O", "4e", 0.2953, 0.7208, 0.2562], ["O", "4e", 0.3483, 0.5383, 0.7072], ["N", "4e", 0.1097, 0.1631, 0.0057], ["N", "4e", 0.2711, 0.2046, 0.9316], ["H", "4e", 0.0308, 0.5987, 0.8215], ["H", "4e", 0.2775, 0.015, 0.5376], ["H", "4e", 0.3586, 0.6229, 0.7176], ["H", "4e", 0.4548, 0.1528, 0.376], ["H", "4e", 0.5059, 0.5146, 0.6782]], "relaxed_in": "r²SCAN+rVV10", "starting_structure": "a measured one from the Crystallography Open Database"}, "ground_state": {"method": "r²SCAN+rVV10", "program": "dft", "energy_above_hull_meV_per_atom": 250, "magnetic_order": "ferromagnetic", "kind_of_order_is_decided_in_this_method": false}, "notes_on_the_results": {"notes": ["By Löwdin's projections, Cu's d orbitals hold 9.29 electrons, and dxy + dx²−y² − (dxz + dyz)/2 − dz² is −0.58, with z along the axis of Vzz. These counts move charge from anions to cations, so they compare only between sites with like neighbours, and to about 0.03 electron. A positive imbalance makes Vzz more positive, but uneven p orbitals, which aren't counted, often outweigh it.", "Where the asymmetry is near 1, Vzz's sign and axis say little.", "The remaining notes are on the crystal's structure and ground state.", "The magnetic order is undecided, since the lowest states are too close to rank with confidence."]}, "run_times": {"this_property": ["r²SCAN+rVV10 single point with electric field gradients (62 atoms, 72 k-points, spin-polarised): 59 s on 16 vCPUs (AMD EPYC).", "r²SCAN+rVV10 single point (62 atoms, 72 k-points, spin-polarised): 91 s on 16 vCPUs (AMD EPYC).", "Together these used 40 vCPU-minutes."]}}